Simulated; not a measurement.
{"material": "amorphous Sn₅₉Al₂₂W₁₉ oxide", "nominal_atomic_percent": {"Al": 7.14, "O": 67.53, "Sn": 19.16, "W": 6.17}, "how_its_cells_were_made": "The learned potential PET-MAD-S 1.6 cooled 6 melts of about 99 atoms (starting temperature 3100 to 3800 K) at 69 to 83 K/ps, with its pressure corrected to DFT's, to 45% of their starting temperature, and then to 300 K in a few ps. VASP, in r²SCAN+rVV10 without spin, then relaxed each glass's atoms and volume at 0 K. Springs kept the hot anions from pairing. So fast a quench leaves more disorder than a real glass has, and the composition may really crystallise or unmix.", "cell": "Number 1 of 6. One cell's values scatter about the glass's.", "atoms_in_the_cell": {"Al": 8, "O": 68, "Sn": 19, "W": 6}, "structure": {"method": "A learned potential's quench, last relaxed in r²SCAN+rVV10 by our DFT code.", "cubic_cell_side_angstrom": 10.887, "positions_angstrom": {"Al": [[4.69, 6.68, 7.87], [1.91, 4.91, 2.68], [0.95, 9.42, 3.87], [6.65, 8.48, 2.84], [7.98, 3.28, 2.69], [4.03, 9.49, 3.44], [4.36, 9.83, 8.86], [2.36, 1.41, 4.8]], "O": [[2.35, 9.38, 2.8], [1.27, 10.82, 4.9], [6.88, 6.89, 1.87], [8.53, 3.72, 4.41], [10.6, 5.39, 10.46], [2.2, 1.56, 6.64], [4.04, 9.09, 5.29], [5.8, 9.51, 9.75], [10.58, 6.27, 3.26], [4.64, 5.83, 1.06], [9.81, 0.58, 1.03], [7.55, 7.27, 9.77], [9.45, 7.25, 5.72], [7.77, 2.83, 0.95], [4.08, 8.35, 8.0], [7.1, 4.66, 9.92], [6.43, 0.89, 0.04], [8.36, 2.39, 9.33], [2.39, 4.05, 10.64], [1.68, 6.64, 9.37], [0.86, 6.51, 7.07], [7.99, 3.49, 6.93], [1.58, 9.55, 7.58], [8.9, 4.83, 1.81], [4.34, 10.13, 1.64], [3.69, 3.97, 7.44], [6.96, 1.73, 3.3], [6.19, 6.09, 7.25], [0.71, 4.02, 8.23], [9.41, 5.93, 8.13], [3.81, 0.48, 4.27], [4.57, 6.18, 9.55], [9.28, 9.65, 10.23], [0.25, 1.02, 8.61], [0.51, 4.04, 2.06], [5.83, 10.05, 3.62], [9.88, 9.91, 6.19], [3.41, 4.11, 2.39], [4.71, 1.82, 2.15], [3.21, 1.89, 9.41], [10.83, 4.36, 5.55], [2.01, 5.46, 4.37], [2.03, 1.4, 1.16], [6.36, 4.14, 2.73], [5.6, 1.94, 5.87], [7.24, 10.74, 6.03], [1.29, 8.08, 4.98], [5.16, 3.35, 10.77], [4.55, 0.07, 7.49], [3.17, 8.02, 0.4], [1.59, 6.19, 1.48], [7.65, 8.43, 7.34], [3.15, 10.32, 10.05], [9.55, 2.29, 2.96], [8.28, 0.12, 8.41], [5.99, 2.19, 8.51], [3.38, 2.91, 4.74], [10.74, 2.51, 10.66], [0.86, 9.59, 0.68], [9.7, 7.44, 1.06], [7.57, 8.42, 4.37], [9.87, 1.66, 6.06], [5.04, 4.91, 4.66], [0.87, 2.25, 3.98], [3.49, 6.48, 6.56], [10.25, 9.41, 3.22], [7.53, 9.64, 1.74], [4.94, 7.81, 3.18]], "Sn": [[5.24, 2.82, 3.88], [9.65, 9.46, 1.36], [3.34, 4.71, 5.66], [2.93, 6.03, 10.82], [0.22, 2.06, 1.74], [7.61, 9.19, 9.23], [2.63, 8.31, 6.52], [5.28, 10.73, 5.55], [6.25, 6.31, 10.82], [0.27, 6.35, 5.15], [7.62, 5.08, 8.02], [0.62, 0.19, 6.8], [5.37, 5.87, 2.92], [1.4, 2.59, 9.45], [6.16, 0.36, 1.98], [7.48, 1.59, 7.2], [9.57, 0.86, 9.9], [4.11, 2.06, 7.61], [3.53, 2.77, 0.88]], "W": [[8.54, 8.79, 5.84], [10.33, 5.81, 1.49], [10.1, 2.91, 4.77], [0.26, 5.69, 8.68], [2.66, 9.65, 0.77], [6.78, 2.61, 10.39]]}}, "density": {"method": "The volume that VASP's r²SCAN+rVV10 gave after the learned potential's quench.", "known_error": "It was 4% from the measured density (root mean square) in 45 oxide glasses and dense films.", "g_per_cm3": 6.0}, "thermal_conductivity": {"method": "Calculated by the harmonic theory of Allen and Feldman, in r²SCAN+rVV10 without spin, by our plane-wave PAW DFT code. That relaxed the cell's atoms again at its volume, to 0.003 eV/Å, and found its force constants by perturbation theory, at 500 eV and Γ. They were interpolated to 4×4×4 wavevectors, with the long-ranged forces of the Born charges. A mode's diffusivity sums its couplings to the others by the heat flux, and we gave that sum's delta function a Gaussian's standard deviation of 1.2 meV, which is four spacings of the lower half of the modes. The modes have Bose–Einstein statistics, and the structure is frozen at every temperature. Anharmonicity, the long free paths of sound waves, any electrons' heat and a film's interfaces are left out.", "known_error": "It usually reads low, and it failed its check on films. For about 55 bulk oxide glasses at room temperature, it gave a median 0.8 of the measured value, and 0.65 to 1.1 for eight in ten. About a quarter of those were measured as diffusivities, which we multiplied by our own heat capacities. For 19 oxide and nitride films the median was 0.8 too, but that range was 0.5 to 1.6, and it predicted the changes between one laboratory's films no better than assuming none. In–Zn and In–Ga–Zn oxides read 0.45 to 0.75, and no oxide of Hf or Zr could be checked. Other temperatures are nearly unchecked, and the cold values can be much lower still, as Si₃N₄'s was at 100 K.", "at_300_k_w_per_m_k": 0.744, "along_x_y_and_z_at_300_k_w_per_m_k": [0.728, 0.768, 0.735], "by_temperature_w_per_m_k": {"100 K": 0.392, "150 K": 0.528, "200 K": 0.624, "250 K": 0.693, "300 K": 0.744, "400 K": 0.81, "500 K": 0.848, "600 K": 0.872}}, "dielectric_response": {"method": "Perturbation theory in r²SCAN+rVV10 by our DFT code, on a shifted 2×2×2 mesh, with the ions' part from the harmonic modes at Γ. One soft mode can dominate that part in a cell.", "known_error": "These weren't themselves checked against measurements. In 356 oxide cells both constants were a median 2% above those of a method in VASP, whose static constant erred by about 25% against measured oxides. That one was 1.6 to 1.8 times too high for five of nine films with much La or Zr, and only 0.4 to 0.6 of the four highest measured constants, those of Nb₂O₅, SrTa₂O₆, LaLuO₃ and a bismuth borate.", "electronic_dielectric_constant": 3.93, "static_dielectric_constant": 14.6, "mean_born_charges_e": {"Al": 3.03, "O": -2.04, "Sn": 4.2, "W": 5.81}}, "run_times": ["r²SCAN+rVV10 relaxation, perturbation theory with a field and Allen–Feldman sums in our DFT code (101 atoms): 540 s on 16 vCPUs (AMD EPYC)."]}